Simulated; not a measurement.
{"series": "Films of Ni2Si (δ phase) with diffuse faces", "what_changes": "the face and the current's direction", "about": "These values are gathered from the members' own records, and the series may have further members that aren't given here. A pair of members is compared in the methods that have both. The methods disagree on it if two put it in opposite orders, each by more than any stated margin, and it's otherwise too close to tell if one is within that margin. Signs are counted likewise. A percentage is null where the mean size is within the margin. Agreement between methods doesn't show that they're right.", "quantities": [{"quantity": "the resistivity at 10 nm and 295 K, in µΩ cm", "methods_and_checks": ["Plane-wave PAW DFT, on perfect crystals, each at its functional's own 0 K lattice. Each film or square line is a flawless single crystal at 295 K, with the bulk's bands, and with walls that are assumed to scatter every electron diffusely. Grain boundaries, liners, surface states and confinement are left out, so the narrowest widths only show that model's limit. It's solved in the relaxation-time approximation, in which each state takes the transport time of the nearest patch of the Fermi surface in the bulk's full Boltzmann solution for scattering by phonons. A mean is over 192 evenly spread orientations, as for long grains in series. This model passed its lab check on elemental metals' films. With diffuse faces the main method differed from 16 measured rises in resistivity of thin single-crystal films, of 6 elemental metals and nearly all from one laboratory, by 39% on average (12 too low), where our limit for passing is 50%, and gave about half of the one magnet's. It differed from 12 less certain values by a factor of 1.5 on average. An earlier study of this model missed a stricter limit on more films. Lines are unchecked. No compound has a firm check. The indices count a conventional cell whose a, b and c are 4.93, 3.70 and 7.01 Å."], "members": [{"member": "(001), with the current along [010]", "r²SCAN": 20.9, "PBEsol": 19.9, "RPBE": 24.3}, {"member": "(001), with the current at right angles to [010]", "r²SCAN": 21.4, "PBEsol": 21.7, "RPBE": 23.9}, {"member": "(100), with the current along [010]", "r²SCAN": 23.0, "PBEsol": 21.9, "RPBE": 26.7}, {"member": "(100), with the current at right angles to [010]", "r²SCAN": 25.9, "PBEsol": 25.0, "RPBE": 29.7}, {"member": "(010), with the current along [100]", "r²SCAN": 22.1, "PBEsol": 22.3, "RPBE": 24.7}, {"member": "(010), with the current at right angles to [100]", "r²SCAN": 26.2, "PBEsol": 25.3, "RPBE": 29.9}, {"member": "(110), with the current along [1-10]", "r²SCAN": 23.5, "PBEsol": 22.8, "RPBE": 26.7}, {"member": "(110), with the current at right angles to [1-10]", "r²SCAN": 26.4, "PBEsol": 25.5, "RPBE": 30.2}, {"member": "(101), with the current along [010]", "r²SCAN": 22.7, "PBEsol": 21.6, "RPBE": 26.3}, {"member": "(101), with the current at right angles to [010]", "r²SCAN": 25.9, "PBEsol": 25.0, "RPBE": 29.6}, {"member": "(011), with the current along [100]", "r²SCAN": 22.3, "PBEsol": 22.6, "RPBE": 24.9}, {"member": "(011), with the current at right angles to [100]", "r²SCAN": 26.2, "PBEsol": 25.1, "RPBE": 30.1}, {"member": "(111), with the current along [1-10]", "r²SCAN": 23.2, "PBEsol": 22.6, "RPBE": 26.3}, {"member": "(111), with the current at right angles to [1-10]", "r²SCAN": 26.2, "PBEsol": 25.2, "RPBE": 30.0}], "agreement": {"margin": 0.2, "all methods": {"on_each_member's_sign": {"agree": 14, "disagree": 0}, "on_each_pair's_order": {"agree": 65, "disagree": 6, "too_close_to_tell": 20}}, "PBEsol against r²SCAN": {"on_each_member's_sign": {"agree": 14, "disagree": 0}, "on_each_pair's_order": {"agree": 69, "disagree": 4, "too_close_to_tell": 18}, "mean_difference": -0.671, "mean_absolute_difference_as_percent_of_the_mean_size": 3.3, "mean_absolute_difference_in_changes_between_members_as_percent_of_their_mean_size": 23.2}, "RPBE against r²SCAN": {"on_each_member's_sign": {"agree": 14, "disagree": 0}, "on_each_pair's_order": {"agree": 78, "disagree": 1, "too_close_to_tell": 12}, "mean_difference": 3.39, "mean_absolute_difference_as_percent_of_the_mean_size": 14.1, "mean_absolute_difference_in_changes_between_members_as_percent_of_their_mean_size": 23.7}}}]}